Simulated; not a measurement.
{"fragment": "SiHCl3", "formula": "SiHCl3", "covered_by": "Si*, 3 in the cell, or 2.6 a nm²", "face": "NiSi(111)", "about": "Part of a network of reactions for the thermal atomic layer deposition of NiSi on itself. The slab was cut from the crystal at rev-vdW-DF2's lattice (a = 5.156, b = 3.364, c = 5.600 Å), and is 8.2 Å thick, with its lowest 57% of atoms held and Ni and Si outermost. In rev-vdW-DF2 it had the lowest surface energy, by only 1 to 3%, of 39 endings of 9 low-index faces that aren't polar, each in its smallest cell, at chemical potentials midway between those of the film's equilibria with its two neighbouring solids. In rev-vdW-DF2's tests of this slab with Cl, CO and an adatom, a finer k-mesh than the energies' moved an energy of adsorption by up to 0.01 eV (0.8%), a wider cell (where the site was the same) by 0.009 eV (0.7%), and more held layers by 0.03 eV (2.3%), where the percentages are of those energies' mean size.", "method": "Plane-wave PAW DFT in our DFT code. rev-vdW-DF2 made the structures and vibrations, from starts that learned potentials proposed, and r²SCAN+rVV10, optB88-vdW and RPBE are single points on those structures. optB88-vdW is close kin to rev-vdW-DF2, so their agreement shows little. RPBE has no dispersion, so it binds large fragments too weakly, to the slab and to each other. A star marks what is adsorbed. Energies are electronic, with no zero-point energy unless they say so. PET-MAD ran with D3 dispersion. The slab is Ni42Si48, with its lowest 51 atoms held, in a cell of 1.16 nm² by 27.5 Å, with a dipole correction. Its k-mesh is 2×2 shifted for structures and 3×3 shifted for energies, which are extrapolated from a Gaussian smearing of 0.2 eV. Each energy had a search for lower electronic states. rev-vdW-DF2's also tested for a magnet, and the other methods have spin only where it found one. In a bond or a structure the slab's atoms are marked (s) and the layer's (l), and z is from the slab's highest atom under the layer alone. Atoms count as bonded within 1.22 times the sum of their covalent radii plus 0.1 Å, and hollows of different stacking aren't told apart. Wavenumbers are with the slab held still, so by the reduced mass the stretch of a bond to one of its atoms is too low, by up to about half where that atom is much the lighter. The layer is held still too, so the stretch of a heavy atom's bond to one of its light atoms can be several times too low. The layer serves as the surface. Its atoms stay near their places in the lowest arrangement found in which all touch the slab, and none of the slab's moves by over about 1.8 Å. Each energy is taken against that layer alone. Whatever the equation names is added to the whole layer. Whether such a layer would form, or last at a process's temperature, isn't tested here.", "the_layer_alone_in_rev-vdW-DF2": {"copies_by_their_bonds": {"Si to 2 Ni and 3 Si": 3}}, "known_errors": ["Against 9 binding energies of H, O and small molecules on Ru, Rh and Ir, derived from measurements, the mean absolute error was 0.33 eV (29% of the mean size) in rev-vdW-DF2, 0.49 (43%) in r²SCAN+rVV10, 0.33 (29%) in optB88-vdW and 0.29 (25%) in RPBE. In rev-vdW-DF2, all of them were too strong. RPBE's error is mostly that of NH₃ and two alkanes, which it binds too weakly or not at all. In rev-vdW-DF2, 7 differences between them of over 0.2 eV (0.61 on average) were 25% off, and 100% had the right sign. So rev-vdW-DF2 missed our pass mark (0.2 eV and 25%, with differences under 50% off and 85% right in sign). Trends between faces are barely tested. No measured case had a halogen, a precursor or a large ligand, or was on Mo or a compound.", "That check is of clean faces. Among spectators only two values were checked, water's binding among O on Ru and CO's barrier to burning among O on Rh (with 0.44 of a layer, against the measured 0.5), and the mean absolute error was 0.18 eV (20% of the mean size) in rev-vdW-DF2, 0.33 (37%) in r²SCAN+rVV10, 0.18 (21%) in optB88-vdW and 0.27 (30%) in RPBE. These are too few for a pass.", "A lower arrangement may exist. A fragment that is no step's reactant has seldom had such a start.", "Of 161 random states and tops on covered faces, a search twice as long from another seed found one lower by over 0.1 eV for 29 (18%), by 1.12 eV at most, and only a higher one for 25. It found one for 1 of the 2 that had none.", "In 14 random cases with no spin in the narrower cells, VASP's r²SCAN+rVV10 gave the saddles' heights over their two ends within 0.008 eV of this program's on average (1.0% of their mean size), and 0.04 eV at worst."], "search": "The learned potential PET-MAD relaxed 112 starts, and then 64 changes to the lowest. The starts brought the free molecule down onto the layer, so a lower form may lie behind a barrier. Another learned potential relaxed the lowest again, with more starts. DFT relaxed 5 of the proposed structures.", "reaction": "SiHCl3(g) → SiHCl3*", "its_energy_eV": {"covered": {"rev-vdW-DF2": -0.4, "r²SCAN+rVV10": -0.41, "optB88-vdW": -0.52, "RPBE": 0.23, "range": "0.75 eV, 192% of their mean size (0.12 eV without RPBE)", "signs": "differ, but only by RPBE's"}, "clean": {"rev-vdW-DF2": -0.4, "r²SCAN+rVV10": -0.42, "optB88-vdW": -0.5, "RPBE": 0.21}}, "rise_from_the_clean_face_eV": {"rev-vdW-DF2": 0.0, "r²SCAN+rVV10": 0.01, "optB88-vdW": -0.03, "RPBE": 0.03, "range": "0.06 eV, of values near zero (0.04 eV without RPBE)", "signs": "too near zero to tell"}, "in_rev-vdW-DF2": {"bonded": "no bond to the slab", "bonded_on_the_clean_face": "no bond to the slab", "bonds_to_the_slab_Å": "none, and the nearest contact is 3.67 Å", "own_bonds_Å": {"Cl1–Si2": 2.05, "Si2–H3": 1.48, "Si2–Cl4": 2.04, "Si2–Cl5": 2.05}, "bader_charge_e": -0.04, "bader_charges_e": {"Cl1": -0.74, "Si2": 2.8, "H3": -0.61, "Cl4": -0.74, "Cl5": -0.74}, "work_function_eV": {"the_layer_alone": 4.85, "with_it": 4.51}, "wavenumbers_cm-1": "11 12 21 39 43 46 162 163 235 467 560 563 767 769 2234", "structure_Å": "Cl1 0.00 0.00 3.24; Si2 1.88 -0.28 4.00; H3 1.79 -0.45 5.47; Cl4 3.03 1.36 3.58; Cl5 2.73 -1.94 3.18"}, "run_times": ["a search for a fragment's layers with the learned potential PET-MAD (111 atoms): 1,681 s on 16 vCPUs (AMD EPYC).", "anneals by molecular dynamics, and relaxations with a learned potential, and not DFT (93 atoms): 109 s on one shared H100.", "relaxations with a learned potential, and not DFT, 2 runs (93 to 98 atoms): 1 to 15 s each on one shared H100.", "rev-vdW-DF2 relaxation of a slab in our DFT code, 7 runs (93 to 98 atoms): 56 to 643 s each on 16 vCPUs (AMD EPYC, Intel Xeon).", "rev-vdW-DF2 single point on a slab in our DFT code, with a search for lower electronic states, 4 runs (93 to 98 atoms): 30 to 681 s each on 16 vCPUs (AMD EPYC, Intel Xeon).", "a search for a fragment's poses with the learned potential PET-MAD (98 atoms): 601 s on 16 vCPUs (Intel Xeon).", "r²SCAN+rVV10 single point on a slab in our DFT code, with a search for lower electronic states, 2 runs (93 to 98 atoms): 358 to 434 s each on 16 vCPUs (Intel Xeon).", "optB88-vdW single point on a slab in our DFT code, with a search for lower electronic states, 2 runs (93 to 98 atoms): 59 to 61 s each on 16 vCPUs (AMD EPYC).", "RPBE single point on a slab in our DFT code, with a search for lower electronic states, 2 runs (93 to 98 atoms): 39 to 44 s each on 16 vCPUs (AMD EPYC).", "rev-vdW-DF2 force constants of an adsorbate by finite differences in our DFT code (98 atoms): 551 s on 16 vCPUs (AMD EPYC)."]}